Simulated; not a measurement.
{"formula": "Zr3TiN4", "space_group": "Pm-3m", "property": "vacancy", "of": {"defect": "N vacancy", "charge": 0}, "method": {"name": "r²SCAN supercell, relaxed in a fixed cell", "program": "dft", "known_error": "In 25 pure metals the vacancy's energy was 0.3 eV from the measured one on average and up to 1.1 eV off; no alloy or metallic compound was checked, and of magnetic compounds only two oxides, whose O vacancies were 0.3 and 0.9 eV too high."}, "notes": ["An element's sites are numbered in the order in which the structure lists them."], "caution": "The crystal's structure or ground state is in some doubt; see the notes after the results.", "values": {"formation_energy_with_its_atom_put_in_its_element_eV": null, "element_as": null, "change_of_net_moment_muB": null}, "structure": {"cell": {"a": 4.517}, "sites": [["Zr", "3c", 0, 0.5, 0.5], ["Ti", "1a", 0, 0, 0], ["N", "1b", 0.5, 0.5, 0.5], ["N", "3d", 0.5, 0, 0]], "relaxed_in": "r²SCAN", "starting_structure": "an ordered model of a disordered alloy, made by putting other elements into a structure from the Materials Project or the Crystallography Open Database and relaxing it with the learned potential PET-OMat"}, "ground_state": {"method": "r²SCAN", "program": "dft", "energy_above_hull_meV_per_atom": 63, "magnetic_order": "antiferromagnetic", "kind_of_order_is_decided_in_this_method": false}, "notes_on_the_results": {"notes": ["Its energy isn't settled. It changes the moments of atoms over 5.1 Å away by up to 0.4 μB, so the supercell has left the crystal's magnetic state. In a supercell of 96 atoms that repeats every 10.1 Å, the calculation gave 3.30 eV for the vacancy on N2, against N₂ molecules. A lone vacancy's energy in this crystal may be very different, so nothing here counts as a value. A learned potential (PET-OMat) gave DFT its first guess.", "The remaining notes are on the crystal's structure and ground state.", "The magnetic order is undecided, since the lowest states are too close to rank with confidence. Only some starts reach its moments, and DFT often gives such a metal moments that the real one lacks, so this one's may not be real."]}, "run_times": {"this_property": ["The learned potential PET-OMat, relaxations of a supercell with a vacancy (95 atoms, 3 defect positions): 57 s on 16 vCPUs (AMD EPYC).", "r²SCAN relaxation in a fixed cell, 4 runs (18 k-points, spin-polarised): from 2.1 min to 7.3 min (both of those: 95 atoms, 5 steps) on 16 vCPUs (AMD EPYC), summing to 17 min.", "r²SCAN single point, 6 runs (spin-polarised): from 20 s (16 atoms, 108 k-points) to 9.6 min (95 atoms, 144 k-points) on 16 vCPUs (AMD EPYC), summing to 20 min.", "r²SCAN single point (95 atoms, 144 k-points, spin-polarised): 14 min on 32 vCPUs (AMD EPYC).", "Together these used 17 vCPU-hours.", "Its runs, timed or not, include those on the perfect crystal, but not any shared ones behind its element's energy."]}}